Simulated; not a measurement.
{"formula": "Ti3NiN", "space_group": "Cmcm", "property": "relaxed structure and formation energy", "method": {"name": "r²SCAN", "program": "dft", "known_error": "On compounds other than oxides and halides in our tests, it missed measured formation enthalpies by 0.06 eV per atom and volumes by 1.6% on average. Its competing phases and elements may have used any of our builds. Put on one zero, their energies agreed within 0.13 meV per atom in nine of ten, but about one magnetic run in fifty ended in another state."}, "notes": ["A learned potential took the relaxation's first steps, and DFT finished it. No distortion of lower symmetry was looked for, except any that an order of spins or orbitals brings, so the crystal may be unstable against one.", "The hull is built from a list of measured and predicted phases of these elements, in the same method. Most of those were relaxed by a learned potential and then loosely by DFT, which in a few left the potential's cell as it was.", "In our tests the cohesive energies of 22 transition metals missed by 0.4 eV per atom on average, and a compound carries its elements' errors in proportion.", "The states at the Fermi level are averaged over about 0.1 eV.", "A label such as Ti1 counts that element's sites, in the structure's order.", "The formation energy is relative to ω-Ti (lower in r²SCAN than its usual form), ferromagnetic fcc Ni and N₂ molecules.", "Our list of phases has no other structure of this formula, so none was compared."], "values": {"formation_energy_eV_per_atom": -1.061, "energy_above_hull_meV_per_atom": 4, "cohesive_energy_eV_per_atom": 5.76, "band_gap_eV": 0.0, "states_at_fermi_level_per_eV_per_atom": 0.57, "unenhanced_sommerfeld_coefficient_mJ_per_K2_per_mol_of_atoms": 1.33, "density_g_per_cm3": 5.67, "volume_Å3_per_atom": 12.67, "magnetic_order": "none", "dimensions_of_bonding": 3, "is_polar": false, "nearest_neighbours_Å": {"Ti–N": 2.08, "Ti–Ni": 2.49}, "neighbours": {"Ti1": "2 N at 2.11 Å (147° apart), 2 Ni at 2.49 Å and 10 Ti (4 at 2.91, 4 at 3.01 and 2 at 3.02 Å)", "Ti2": "2 N at 2.08 Å (93° apart), 3 Ni (2 at 2.50 and 1 at 2.78 Å) and 10 Ti at 2.85 to 3.12 Å", "Ni": "8 Ti (2 at 2.49, 4 at 2.50 and 2 at 2.78 Å)", "N": "6 Ti (4 at 2.08 and 2 at 2.11 Å) [NTi₆ octahedron, angles 87 to 93°]"}, "shortest_distances_of_other_pairs_Å": {"Ni–Ni": 3.02}, "lowest_mixture_of_other_formulas": [{"formula": "Ti4Ni2N", "space_group": "Fd-3m", "share_of_atoms": 0.7, "formation_energy_eV_per_atom": -0.895, "structure_is_by_analogy": true}, {"formula": "Ti2N", "space_group": "P4_2/mnm", "share_of_atoms": 0.3, "formation_energy_eV_per_atom": -1.458, "structure_is_from": "the Materials Project"}], "energy_above_that_mixture_meV_per_atom": 4}, "structure": {"cell": {"a": 3.022, "b": 10.341, "c": 8.108}, "sites": [["Ti", "4c", 0, 0.0572, 0.25], ["Ti", "8f", 0, 0.3697, 0.0577], ["Ni", "4c", 0, 0.7491, 0.25], ["N", "4a", 0, 0, 0]], "relaxed_in": "r²SCAN", "before_relaxation": {"source": "a calculated one from the Alexandria database", "space_group": "Cmcm", "cell": {"a": 3.039, "b": 10.381, "c": 8.15}, "sites": [["Ti", "4c", 0, 0.0559, 0.25], ["Ti", "8f", 0, 0.3699, 0.0561], ["Ni", "4c", 0, 0.7491, 0.25], ["N", "4a", 0, 0, 0]]}}, "notes_on_the_results": {"notes": ["The relaxed crystal is itself among the listed phases, one from Alexandria.", "No lower state came from starting with parallel or opposed spins."]}, "run_times": {"relaxation_and_ground_state": ["The learned potential PET-OMat, first guess at the structure, which DFT may not use (10 atoms): 12 s on 4 vCPUs (AMD EPYC).", "r²SCAN single point, 11 runs: from 7 s (10 atoms, 80 k-points, spin-polarised) to 84 s (20 atoms, 144 k-points, spin-polarised, light settings) on 4 vCPUs, summing to 5.8 min.", "r²SCAN relaxation (10 atoms, 288 k-points, 6 steps): 16 s on 4 vCPUs (AMD EPYC).", "r²SCAN single point with band energies (10 atoms, 432 k-points, bands at 318 k-points): 54 s on 4 vCPUs (Intel Xeon Platinum 8488C).", "Together these used 29 vCPU-minutes."]}}